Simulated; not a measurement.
{"formula": "YRh4O8", "space_group": "R-3m", "property": "relaxed structure and formation energy", "method": {"name": "r²SCAN", "program": "dft", "known_error": "On oxides and halides in our tests, it missed measured formation enthalpies by 0.07 eV per atom and volumes by 1% on average. Its competing phases and elements may have used any of our builds. Put on one zero, their energies agreed within 0.13 meV per atom in nine of ten, but about one magnetic run in fifty ended in another state."}, "notes": ["A learned potential took the relaxation's first steps, and DFT finished it. No distortion of lower symmetry was looked for, except any that an order of spins or orbitals brings, so the crystal may be unstable against one.", "The hull is built from a list of measured and predicted phases of these elements, in the same method. Most of those were relaxed by a learned potential and then loosely by DFT, which in a few left the potential's cell as it was.", "In our tests the cohesive energies of 22 transition metals missed by 0.4 eV per atom on average, and a compound carries its elements' errors in proportion.", "A label such as Rh1 counts that element's sites, in the structure's order.", "The formation energy is relative to hcp Y (ferromagnetic in r²SCAN, unlike the real metal; the moments lower that metal by about 40 meV per Y atom), fcc Rh and O₂ molecules.", "Our list of phases has no other structure of this formula, so none was compared.", "Without a U, r²SCAN can turn an insulating oxide or halide with moments into a metal.", "r²SCAN can give a metal moments that are too large, or that the real one lacks, and can choose the wrong order."], "caution": "Some of these results are doubtful; see the notes after them.", "values": {"formation_energy_eV_per_atom": -1.404, "energy_above_hull_meV_per_atom": 100, "cohesive_energy_eV_per_atom": 5.14, "band_gap_eV": 0.0, "states_at_fermi_level_per_eV_per_atom": 0.08, "unenhanced_sommerfeld_coefficient_mJ_per_K2_per_mol_of_atoms": 0.2, "density_g_per_cm3": 6.31, "volume_Å3_per_atom": 12.71, "magnetic_order": "ferromagnetic", "kind_of_order_is_decided_in_this_method": false, "net_moment_μB_per_formula_unit": 1.0, "dimensions_of_bonding": 3, "is_polar": false, "nearest_neighbours_Å": {"Rh–O": 1.99, "Y–O": 2.31}, "neighbours": {"Y": "6 O at 2.31 Å [YO₆ octahedron, angles 83 to 97°]", "Rh1": "6 O at 2.06 Å [RhO₆ octahedron, angles 83 to 97°]", "Rh2": "6 O (2 at 1.99 and 4 at 2.05 Å) [RhO₆ octahedron, angles 81 to 99°]", "O1": "3 Rh at 1.99 Å", "O2": "3 Rh (2 at 2.05 and 1 at 2.06 Å) and 1 Y at 2.31 Å"}, "shortest_distances_of_other_pairs_Å": {"Rh–Rh": 3.07, "Y–Rh": 3.09}, "lowest_mixture_of_other_formulas": [{"formula": "Rh2O3", "space_group": "Pbcn", "share_of_atoms": 0.385, "formation_energy_eV_per_atom": -0.894, "structure_is_from": "the Materials Project"}, {"formula": "YRhO3", "space_group": "Pnma", "share_of_atoms": 0.385, "formation_energy_eV_per_atom": -2.443, "structure_is_from": "the Materials Project"}, {"formula": "RhO2", "space_group": "P4_2/mnm", "share_of_atoms": 0.231, "formation_energy_eV_per_atom": -0.956, "structure_is_from": "the Materials Project"}], "energy_above_that_mixture_meV_per_atom": 100}, "structure": {"cell": {"a": 6.14, "c": 15.187}, "sites": [["Y", "3a", 0, 0, 0], ["Rh", "3b", 0, 0, 0.5], ["Rh", "9d", 0.5, 0, 0.5], ["O", "6c", 0, 0, 0.2264], ["O", "18h", 0.1656, 0.8344, 0.0984]], "relaxed_in": "r²SCAN", "before_relaxation": {"source": "a calculated one from the Alexandria database", "space_group": "R-3m", "cell": {"a": 6.243, "c": 15.238}, "sites": [["Y", "3a", 0, 0, 0], ["Rh", "3b", 0, 0, 0.5], ["Rh", "9d", 0.5, 0, 0.5], ["O", "6c", 0, 0, 0.2266], ["O", "18h", 0.1657, 0.8343, 0.0985]]}}, "notes_on_the_results": {"notes": ["The states at the Fermi level are averaged over about 0.1 eV. Its bands overlap so little that this average may be what gives it most of them, so they and the Sommerfeld coefficient are only rough.", "Through its 6 O, Y shares edges with 6 Rh, and corners with 6 Rh. Through its 6 O, Rh1 shares edges with 6 Rh, and corners with 6 Y. Through its 6 O, Rh2 shares edges with 2 Y and 6 Rh.", "The magnetic order is undecided, since a rougher run with opposed spins, which are slight within the atomic spheres, ended near or below parallel spins and wasn't followed up.", "Any gap is under 0.05 eV, as the valence and conduction bands touch or nearly do."]}, "run_times": {"relaxation_and_ground_state": ["The learned potential PET-MAD, first guess at the structure, which DFT may not use (13 atoms): 9 s on 4 vCPUs (AMD EPYC).", "r²SCAN single point, 6 runs (13 atoms): from 8 s (196 k-points, light settings) to 16 s (8×8×8 k-mesh) on 4 vCPUs (AMD EPYC), summing to 72 s.", "r²SCAN single point, 5 runs (spin-polarised): from 9 s (13 atoms, 196 k-points, light settings) to 13 s (13 atoms, 8×8×8 k-mesh) on 16 vCPUs (AMD EPYC), summing to 52 s.", "r²SCAN relaxation, 2 runs (13 atoms): 9 s (5×5×5 k-mesh, spin-polarised, 6 steps) and 13 s (8×8×8 k-mesh, 5 steps) on 16 vCPUs (AMD EPYC).", "r²SCAN single point with band energies, 6 runs (13 atoms, 8×8×8 k-mesh, spin-polarised): from 9 s (bands at 23 k-points) to 30 s (bands at 508 k-points) on 16 vCPUs (AMD EPYC), summing to 88 s.", "Together these used 49 vCPU-minutes."]}}